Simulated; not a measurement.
{"title": "Dissociative adsorption, on bare Ta(110): NH₃ dissociates at a bond to H", "sort": "dissociative adsorption", "process": "Steps of this sort occur in chemical vapour and atomic layer deposition. These molecules and this surface are one of many combinations that were calculated for comparison, and need not be a working process.", "equation": "NH₃ → NH₂* + H*", "notation": "A star marks what is bound to the surface.", "surface": "bare Ta(110)", "molecules": ["NH₃, ammonia"], "series": [{"series": "on several surfaces: NH₃ dissociates at a bond to H", "what_changes": "the surface", "here": "bare Ta(110)"}, {"series": "on bare Ta(110): HY dissociates at a bond to H", "what_changes": "the molecule HY", "here": "NH₃"}], "method": {"slab": "The slab was cut from the bulk crystal, with 4 atomic layers. The lowest 2 are held at the bulk's places. The cell has r²SCAN+rVV10's own lattice constants. For this record DFT relaxed all but the 32 held atoms of the slab's 64 (Ta₆₄), in a periodic cell of 11.41 by 11.41 Å at 109° (1.23 nm²) that is 22.5 Å high.", "dft": "Plane-wave PAW DFT in our DFT code, with a cutoff of 510 eV (around which the plane waves fade out), a 3×3 mesh of k-points shifted from Γ by 0.5 and 0.5 of a step, Gaussian smearing of 0.2 eV and a dipole correction. Each gas is one molecule in a box, at the same cutoff. Structures were converged on r²SCAN+rVV10's own forces, to 0.03 eV/Å unless a doubt says otherwise, by our optimiser, in which a learned potential only chooses the next point. Each energy is then a single point with a search for lower electronic states, magnetic ones included. The values in rev-vdW-DF2 and RPBE are such single points on r²SCAN+rVV10's structures, and not those methods' own minima or saddles. RPBE has no dispersion term, so can put a state that dispersion binds, as it does a large adsorbed molecule, far too high.", "search": "Paths were searched with the potential PET-MAD (PET-MAD-S 1.6, learned from r²SCAN without spin), with D3(BJ) added. From 3 choices of reacting atoms it relaxed 213 poses with the bonds half made, tried to climb from 25 of them to saddles, and drove the bonds from 20 other starts, and found 42 paths, repeats included. The choices were of these sorts: over one Ta atom; with the molecule's H brought to a Ta atom bonded to ten Ta, and its N to a Ta atom bonded to ten Ta. A second learned potential made 152 further searches for saddles and relaxed 200 poses of the adsorbed gas. 9 of the lowest paths were then tried in DFT. The record gives one that runs downhill from the gas if there is one, and otherwise the lowest, preferring those without side reactions. Each saddle has a negative curvature in DFT, and was followed down on both sides. A lower path, or another reaction altogether, may exist. Any barrier between the gas and the path's start wasn't searched for in DFT.", "zero_point_terms": "They are harmonic, from the vibrations of 6 atoms at and around the reacting bonds, with all the others held. Each is for r²SCAN+rVV10's own states, and needn't suit a method whose value is between others.", "warnings": "The optimiser's points go through the program's interface for dynamics, which can warn of a trajectory's energy whenever the search jumps to an unrelated structure. A real change of electronic state at a given structure shows against its single point, and is then listed as a doubt."}, "known_errors": ["This sort of step missed our check against measurements. Against 10 barriers from the gas to the dissociation of H₂, CH₄ and NH₃ on elemental metals, derived from experiments, r²SCAN+rVV10 was off by 0.34 eV on average (55% of their mean size), and too low in 9. Of 24 differences over 0.3 eV between those cases, r²SCAN+rVV10 had the right sign in 24, and was off by 0.26 eV (35%) on average. Most of the references are for a rigid face, where ours relaxes. That of H₂ on Ru is on the way in from the gas, where ours is a later saddle. No precursor was checked.", "In 97 random steps of this kind, searched with one potential, a second search with twice the tries found a path more than 0.1 eV lower, or one with no barrier, in 16, where barriers averaged 0.9 eV. Three slower ones hadn't ended, and neither search can find a mechanism that wasn't among its routes.", "On our structures, mostly of non-metals, VASP's single points repeated 133 of r²SCAN+rVV10's barriers to 0.008 eV on average (1% of their mean size), and 159 reaction energies to 0.012 eV (1%). A finer k-mesh moved such values by under 0.01 eV on average (under 1%), and by 0.17 eV at most.", "Energies are electronic ones, extrapolated to no smearing, with no zero-point, thermal or entropy terms and no spin–orbit coupling. They hold for this slab and coverage, and the slab's size wasn't varied for this case."], "reacting_bonds": {"site_and_mechanism": "with the molecule's H brought to a Ta atom bonded to ten Ta, and its N to a Ta atom bonded to ten Ta", "bonds_to_break": ["H66–N65"], "pairs_that_the_search_drew_together": ["H66–Ta50", "N65–Ta62"]}, "outcome": "One saddle was found on the path.", "values": [{"quantity": "barrier", "definition": "The energy of the saddle less that of the path's start.", "eV": {"r²SCAN+rVV10": 0.61, "rev-vdW-DF2": 0.67, "RPBE": 0.91}, "agreement": "The slab's 2 methods with dispersion span 0.06 eV, or 10% of r²SCAN+rVV10's value.", "zero_point_term_to_add_eV": {"r²SCAN+rVV10": -0.21}}, {"quantity": "saddle's energy from the gas", "definition": "The energy of the saddle less that of the reactants apart. It's negative where the saddle lies below the gas's level.", "eV": {"r²SCAN+rVV10": -0.63, "rev-vdW-DF2": -0.4, "RPBE": 0.19}, "agreement": "The slab's 2 methods with dispersion agree on the sign, and span 0.23 eV, or 37% of r²SCAN+rVV10's value. RPBE, without dispersion, has the opposite sign to r²SCAN+rVV10.", "zero_point_term_to_add_eV": {"r²SCAN+rVV10": -0.11}}, {"quantity": "reverse barrier", "definition": "The energy of the saddle less that of the path's end.", "eV": {"r²SCAN+rVV10": 2.15, "rev-vdW-DF2": 1.95, "RPBE": 1.9}, "agreement": "The slab's 2 methods with dispersion span 0.20 eV, or 9% of r²SCAN+rVV10's value.", "zero_point_term_to_add_eV": {"r²SCAN+rVV10": -0.02}}, {"quantity": "adsorption energy", "definition": "The energy of the path's start less that of the reactants apart. It's negative where the gas binds, before it reacts. Only places near the reacting sites were searched.", "eV": {"r²SCAN+rVV10": -1.24, "rev-vdW-DF2": -1.06, "RPBE": -0.72}, "agreement": "The slab's 2 methods with dispersion agree on the sign, and span 0.18 eV, or 15% of r²SCAN+rVV10's value. RPBE, without dispersion, has the same sign as r²SCAN+rVV10.", "zero_point_term_to_add_eV": {"r²SCAN+rVV10": 0.1}}, {"quantity": "reaction energy", "definition": "The energy of the path's end less that of the reactants apart. It's negative where the step releases energy. The product is the minimum in which this path ends, and may not be the lowest.", "eV": {"r²SCAN+rVV10": -2.78, "rev-vdW-DF2": -2.35, "RPBE": -1.72}, "agreement": "The slab's 2 methods with dispersion agree on the sign, and span 0.43 eV, or 15% of r²SCAN+rVV10's value. RPBE, without dispersion, has the same sign as r²SCAN+rVV10.", "zero_point_term_to_add_eV": {"r²SCAN+rVV10": -0.09}}], "rate_constants": {"about": "log₁₀ of rates in s⁻¹ over one saddle at one site, by harmonic transition-state theory. Each takes its method's energies, and r²SCAN+rVV10's quantum vibrations of the atoms that the zero-point terms cover, with those under 50 cm⁻¹ raised to that. The spread is that of the methods with dispersion. It isn't the whole error, since tunnelling, other paths, anharmonic motion and the other atoms' entropy are left out. None is given where a barrier is too low for the theory, or from a molecule that the method binds by under 3kT. They haven't been checked against measurements, and aren't rates of growth or etching.", "tables": [{"of": "From the path's start over the saddle. The molecule can desorb instead, so this doesn't rank gases by how readily they react.", "rates": [{"celsius": 100, "log10_per_second": {"r²SCAN+rVV10": 6.5, "rev-vdW-DF2": 5.8, "RPBE": 2.5}, "spread_in_decades": 0.7}, {"celsius": 200, "log10_per_second": {"r²SCAN+rVV10": 7.7, "rev-vdW-DF2": 7.1, "RPBE": 4.5}, "spread_in_decades": 0.6}, {"celsius": 300, "log10_per_second": {"r²SCAN+rVV10": 8.5, "rev-vdW-DF2": 8.0, "RPBE": 5.9}, "spread_in_decades": 0.5}, {"celsius": 400, "log10_per_second": {"r²SCAN+rVV10": 9.0, "rev-vdW-DF2": 8.6, "RPBE": 6.8}, "spread_in_decades": 0.4}]}, {"of": "Backwards from the path's end over the saddle.", "rates": [{"celsius": 100, "log10_per_second": {"r²SCAN+rVV10": -15.6, "rev-vdW-DF2": -12.8, "RPBE": -12.2}, "spread_in_decades": 2.8}, {"celsius": 200, "log10_per_second": {"r²SCAN+rVV10": -9.4, "rev-vdW-DF2": -7.2, "RPBE": -6.7}, "spread_in_decades": 2.2}, {"celsius": 300, "log10_per_second": {"r²SCAN+rVV10": -5.4, "rev-vdW-DF2": -3.6, "RPBE": -3.2}, "spread_in_decades": 1.8}, {"celsius": 400, "log10_per_second": {"r²SCAN+rVV10": -2.5, "rev-vdW-DF2": -1.0, "RPBE": -0.7}, "spread_in_decades": 1.5}]}]}, "notes": ["A separate search over sites and conformers found no product of this equation alone that lies more than 0.05 eV below this path's."], "states": {"about": "All of these are r²SCAN+rVV10's, unless a key names another method. An atom's number is its place in the cell, and a bonded neighbour is any atom within about 1.3 times the sum of the covalent radii, which at a saddle can be a mere contact. Energies count from the surface before the step, with any arriving gas far away. An imaginary wavenumber is from DFT's curvature along a direction that the optimiser's model gave, so its size is a lower limit. Stiff vibrations are the harmonic ones above 1300 cm⁻¹, of the atoms around the reacting bonds alone. Where a molecule has no bound empty level, its LUMO is a state of its box. A d band's centre is taken from 10 eV below the Fermi level to 5 eV above. The dipole is the whole cell's, and is positive where its positive end is on top.", "in_order": [{"state": "the surface before the step", "is": "a minimum", "bonded_neighbours_Å": {"Ta50": "10 Ta at 2.78 to 3.30", "Ta62": "10 Ta at 2.78 to 3.29"}, "bader_charges_e": {"Ta50": -0.13, "Ta62": -0.13}, "work_function_eV": 4.98, "d_band_centres_from_the_fermi_level_eV": {"Ta50": 0.65, "Ta62": 0.65}, "dipole_e_Å": 0.04}, {"state": "the arriving gas", "is": "a molecule of NH₃", "lengths_Å": {"H66–N65": 1.01}, "stiff_vibrations_per_cm": [1669, 1671, 3472, 3592, 3593], "bonded_neighbours_Å": {"N65": "H67 1.01, H66 1.01, H68 1.01", "H66": "N65 1.01"}, "bader_charges_e": {"N65": -1.05, "H66": 0.35}, "homo_lumo_gap_eV": {"r²SCAN+rVV10": 6.23}}, {"state": "the path's start", "is": "a minimum", "energy_eV": -1.24, "lengths_Å": {"H66–N65": 1.02, "H66–Ta50": 3.57, "N65–Ta62": 2.29}, "stiff_vibrations_per_cm": [1618, 1622, 3413, 3528, 3533], "bonded_neighbours_Å": {"Ta50": "10 Ta at 2.76 to 3.30", "Ta62": "N65 2.29, 10 Ta at 2.87 to 3.42", "N65": "H67 1.02, H68 1.02, H66 1.02, Ta62 2.29", "H66": "N65 1.02"}, "bader_charges_e": {"Ta50": -0.16, "Ta62": 0.24, "N65": -1.19, "H66": 0.41, "sum over the atoms from the gas": 0.04}, "work_function_eV": 4.19, "dipole_e_Å": 0.58}, {"state": "the saddle", "is": "a saddle", "energy_eV": -0.63, "lengths_Å": {"H66–N65": 1.28, "H66–Ta50": 2.1, "N65–Ta62": 2.25}, "imaginary_wavenumber_per_cm": 1206, "stiff_vibrations_per_cm": [1371, 1544, 3369, 3438], "bonded_neighbours_Å": {"Ta50": "H66 2.10, N65 2.57, 10 Ta at 2.78 to 3.37", "Ta62": "N65 2.25, 10 Ta at 2.79 to 3.31", "N65": "H67 1.02, H68 1.02, H66 1.28, Ta62 2.25, Ta50 2.57", "H66": "N65 1.28, Ta50 2.10"}, "bader_charges_e": {"Ta50": 0.01, "Ta62": 0.23, "N65": -1.27, "H66": 0.03, "sum over the atoms from the gas": -0.43}, "work_function_eV": 4.51, "dipole_e_Å": 0.36}, {"state": "the path's end", "is": "a minimum", "energy_eV": -2.78, "lengths_Å": {"H66–N65": 2.87, "H66–Ta50": 2.06, "N65–Ta62": 2.2}, "stiff_vibrations_per_cm": [1511, 3106, 3424], "bonded_neighbours_Å": {"Ta50": "H66 2.06, N65 2.31, 10 Ta at 2.81 to 3.28", "Ta62": "N65 2.20, 10 Ta at 2.82 to 3.39", "N65": "H68 1.02, H67 1.04, Ta62 2.20, Ta50 2.31, Ta51 2.45", "H66": "Ta49 2.01, Ta50 2.06, Ta61 2.06"}, "bader_charges_e": {"Ta50": 0.38, "Ta62": 0.26, "N65": -1.42, "H66": -0.61, "sum over the atoms from the gas": -1.29}, "work_function_eV": 4.59, "dipole_e_Å": 0.31, "other_bonds_since_the_reactants": "Ta49–H66, Ta50–N65, Ta51–N65 and Ta61–H66 formed"}]}, "structures": {"about": "Positions in Å of the reacting groups and the atoms that hold them, with the vacuum along +z. The slab is periodic in its plane, so two bonded atoms may be printed a cell apart. The minima and saddles are r²SCAN+rVV10's.", "the path's start": "Ta49 3.82 5.36 12.89; Ta50 2.86 8.07 12.87; Ta51 1.89 10.74 12.86; Ta61 0.95 5.37 12.87; Ta62 0.00 8.07 13.16; N65 -0.01 8.06 15.45; H66 0.87 7.67 15.80; H67 -0.09 9.01 15.82; H68 -0.77 7.50 15.82", "the saddle": "Ta49 3.83 5.37 12.90; Ta50 2.92 8.05 12.90; Ta51 1.86 10.80 12.86; Ta61 0.99 5.29 12.87; Ta62 -0.07 8.13 12.94; N65 1.18 7.48 14.70; H66 2.18 6.75 14.38; H67 1.49 8.21 15.34; H68 0.71 6.78 15.29", "the path's end": "Ta49 3.86 5.37 12.88; Ta50 2.87 8.07 12.93; Ta51 1.97 10.76 12.93; Ta61 0.98 5.39 12.90; Ta62 -0.06 8.04 12.95; N65 1.33 8.93 14.42; H66 2.47 6.33 13.97; H67 0.98 9.82 14.83; H68 1.64 8.42 15.25"}, "run_times": ["search for the step's paths with the learned potential PET-MAD and D3(BJ) (68 atoms): 785 s on 16 vCPUs (Intel Xeon).", "first guesses at the step's saddles with the learned potential PET-MAD and D3(BJ) (68 atoms): 144 s on 16 vCPUs (Intel Xeon).", "searches for saddles and their ends with a learned potential, and not DFT, 3 runs (68 atoms): 3 to 86 s each on one shared H100.", "turning groups about their bonds, with no energies: 2 s on 4 vCPUs (AMD EPYC).", "relaxations with a learned potential, and not DFT, 2 runs (68 atoms): 5 to 67 s each on one shared H100.", "checks of the proposed structures with the learned potential PET-MAD and D3(BJ), 2 runs (68 atoms): 16 to 101 s each on 8 vCPUs (AMD EPYC, Intel Xeon).", "r²SCAN+rVV10 relaxation in our DFT code, with the learned potential PET-MAD choosing the steps, 7 runs (64 to 68 atoms): 314 to 791 s each on 16 vCPUs (AMD EPYC, Intel Xeon, Intel Xeon Platinum 8375C).", "r²SCAN+rVV10 single point in our DFT code, with a search for lower electronic states, 10 runs (64 to 68 atoms): 1,048 to 3,517 s each on 16 vCPUs (AMD EPYC, Intel Xeon, Intel Xeon 6975P-C).", "r²SCAN+rVV10 relaxation of a molecule in our DFT code, with the learned potential PET-MAD choosing the steps (4 atoms): 14 s on 8 vCPUs (AMD EPYC).", "r²SCAN+rVV10 single point of a molecule in our DFT code, with a search for lower electronic states (4 atoms): 14 s on 8 vCPUs (AMD EPYC).", "r²SCAN+rVV10 search for saddles and their ends in our DFT code, with the learned potential PET-MAD choosing the steps (68 atoms): 9,743 s on 16 vCPUs (Intel Xeon).", "search for the lowest product with the learned potential PET-MAD and D3(BJ) (68 atoms): 224 s on 16 vCPUs (AMD EPYC).", "rev-vdW-DF2 single point of a molecule in our DFT code, with a search for lower electronic states (4 atoms): 11 s on 8 vCPUs (AMD EPYC).", "RPBE single point of a molecule in our DFT code, with a search for lower electronic states (4 atoms): 7 s on 8 vCPUs (AMD EPYC).", "rev-vdW-DF2 single point in our DFT code, with a search for lower electronic states (64 atoms): 1,046 s on 16 vCPUs (Intel Xeon).", "RPBE single point in our DFT code, with a search for lower electronic states (64 atoms): 625 s on 16 vCPUs (Intel Xeon).", "rev-vdW-DF2 single points on 3 structures in our DFT code, with a search for lower electronic states (68 atoms): 2,823 s on 16 vCPUs (Intel Xeon 6975P-C).", "RPBE single points on 3 structures in our DFT code, with a search for lower electronic states (68 atoms): 2,977 s on 16 vCPUs (AMD EPYC 9755).", "r²SCAN+rVV10 force constants by finite differences in our DFT code, 4 runs (64 to 68 atoms): 524 to 5,066 s each on 16 vCPUs (AMD EPYC, Intel Xeon, Intel Xeon 6975P-C).", "r²SCAN+rVV10 force constants by finite differences in our DFT code (4 atoms): 47 s on 8 vCPUs (AMD EPYC)."]}